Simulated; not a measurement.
{"material": "amorphous In₁₅Sb₅Se₈₀", "family": "infrared chalcogenide glasses", "design": {"base": "Se", "second": "Sb", "second_percent": 5, "third": "In", "third_percent": 15, "fourth": null, "fourth_percent": 0}, "nominal_atomic_percent": {"In": 15.0, "Sb": 5.0, "Se": 80.0}, "method": "One cell of this glass. A learned potential (a NEP) made a melt of about 100 atoms at 1400 K. The DFT code then cooled it on r²SCAN+rVV10's own forces, from 1200 to 300 K at 14 K/ps under 0.3 GPa, at Γ, with large-core PAW datasets, a cutoff of 300 eV, a smearing of 0.15 eV, steps of 10 fs and a loose convergence of the electrons. It then relaxed the atoms and the volume at 0 K, with its usual datasets. One cell's values scatter about the glass's. The load was chosen to bring six trial glasses near their measured densities when a learned potential cooled them. So fast a quench leaves more disorder than a real glass has, and the composition may really crystallise or unmix. The DFT code calculated the cells in r²SCAN+rVV10 at Γ, without spin. A cell counts as relaxed if no force is over 0.15 eV/Å. A learned potential proposes how the ions follow a strain or a field, and directions in which it slides are pinned. That can leave one cell's modulus a fifth too high. The moduli are Voigt's averages, an upper bound. Neighbours are counted within 0.4 Å of the sum of their covalent radii but not across four-membered rings, and their means are over the atoms. The mean bond length averages each kind of bond's median. The formation energy is from the elements' crystals, in the same build and at the same cutoff but on their own k-meshes, with no correction. The electrons' responses are plain r²SCAN's. ε∞ and the Born charges are by perturbation theory, on a shifted 2×2×2 mesh. The spectrum is the DFT code's, of independent electrons on a 2×2×2 mesh, with the empty bands raised by HSE06's shift. Tauc's line is fitted where α is 100,000 to 400,000 per cm. The index is at 1550 nm, from that spectrum alone. The index leaves out the defects' absorption, below the Tauc gap or under 0.25 eV in r²SCAN. From that cut up to the foot of the range of Tauc's fit, or to 0.2 eV above the cut if that is higher, ε₂ is capped by a curve of Tauc's form, (1 − cut/E)², which is scaled to meet the spectrum there, so that ε₂ falls to zero with no step. That shape is a choice. The cut, and the share of ε₂ that the cap keeps, are the whole glass's. A nearly gapless cell's index can be a fifth from the others'. In plain r²SCAN this cell's gap is 1.14 eV at Γ, but 1.06 eV on the spectrum's mesh, so a gap at Γ overstates its band gap.", "check_against_measurements": "None of these values has been checked against measurements.", "atoms_in_the_cell": {"In": 15, "Sb": 5, "Se": 80}, "density_g_per_cm3": 4.739, "youngs_modulus_gpa": null, "mean_coordination": 2.58, "mean_bond_length_angstrom": 2.526, "formation_energy_ev_per_atom": -0.183, "static_dielectric_constant": 13.483, "refractive_index": 2.726, "tauc_gap_ev": 1.618, "bulk_modulus_gpa": null, "shear_modulus_gpa": null, "electronic_dielectric_constant": 7.701, "hse06_gap_between_levels_at_gamma_ev": 1.687, "failures": [], "structure_relaxed_by_dft": {"cubic_cell_side_angstrom": 14.472, "positions_angstrom": {"In": [[9.621, 11.592, 12.053], [7.559, 13.032, 4.245], [3.746, 9.275, 6.386], [1.511, 3.101, 7.057], [9.745, 5.667, 9.862], [12.706, 12.63, 11.234], [3.807, 14.292, 10.133], [1.265, 11.278, 3.885], [0.579, 0.963, 9.711], [6.019, 5.915, 8.688], [13.743, 8.408, 5.351], [5.201, 3.387, 6.375], [10.754, 9.245, 0.18], [11.365, 8.898, 10.835], [6.612, 12.604, 8.297]], "Sb": [[9.377, 8.582, 3.953], [12.156, 1.573, 7.149], [11.359, 5.464, 5.708], [1.549, 11.851, 7.499], [3.411, 4.187, 3.108]], "Se": [[9.281, 9.0, 12.483], [11.827, 11.672, 13.514], [10.904, 11.398, 9.755], [7.651, 3.492, 12.512], [0.322, 3.835, 13.286], [0.71, 11.892, 11.04], [8.632, 5.436, 13.727], [1.623, 14.114, 11.713], [11.676, 7.216, 3.797], [0.462, 4.887, 0.888], [5.19, 1.494, 11.512], [0.686, 8.928, 3.273], [1.36, 9.251, 7.453], [4.845, 3.661, 8.934], [6.803, 2.219, 2.906], [10.022, 4.37, 2.471], [1.143, 3.201, 2.39], [2.576, 0.765, 7.942], [4.536, 11.404, 12.689], [0.202, 9.091, 14.228], [8.067, 8.643, 9.114], [13.883, 12.161, 5.679], [10.854, 0.878, 13.52], [3.355, 11.784, 5.532], [5.794, 13.998, 6.083], [2.768, 11.471, 14.166], [3.528, 2.198, 4.747], [7.215, 13.788, 1.777], [8.089, 14.172, 9.693], [3.958, 1.001, 0.607], [4.348, 11.922, 9.272], [0.224, 3.56, 9.453], [10.872, 5.134, 13.64], [3.006, 5.268, 6.963], [8.8, 8.056, 1.563], [2.246, 6.365, 4.933], [10.314, 7.918, 8.516], [7.007, 4.631, 5.033], [7.648, 13.176, 11.785], [9.167, 3.366, 8.945], [5.241, 2.903, 1.151], [7.756, 11.604, 1.026], [14.056, 12.973, 1.245], [7.485, 6.747, 10.697], [7.591, 6.252, 6.669], [10.618, 10.931, 3.786], [9.738, 14.032, 5.231], [8.291, 10.845, 7.312], [13.185, 14.125, 8.56], [2.521, 3.407, 12.57], [3.31, 8.576, 10.43], [12.437, 14.357, 2.21], [4.108, 6.983, 1.065], [12.358, 3.489, 8.917], [4.243, 7.54, 4.513], [5.312, 9.061, 1.065], [9.37, 2.629, 11.276], [8.766, 1.705, 5.302], [3.354, 5.525, 11.954], [14.106, 2.132, 5.576], [10.107, 11.581, 1.563], [12.465, 10.437, 6.414], [11.764, 3.534, 3.926], [6.663, 9.678, 6.038], [0.613, 8.042, 12.181], [4.98, 8.455, 8.692], [13.66, 6.137, 6.662], [7.142, 1.31, 6.991], [1.537, 13.42, 2.517], [11.71, 6.039, 11.53], [4.673, 9.077, 12.254], [5.404, 0.141, 13.449], [12.111, 0.679, 11.529], [13.943, 9.251, 10.522], [6.849, 10.537, 3.837], [8.948, 2.371, 1.861], [12.25, 1.707, 0.754], [12.868, 7.833, 0.561], [3.916, 10.796, 1.694], [4.967, 5.91, 13.637]]}}, "notes_on_the_results": {"why_null": "Values of youngs_modulus_gpa, bulk_modulus_gpa and shear_modulus_gpa that aren't known to be sound are left out."}, "run_times": ["melt and quench on a learned NEP in LAMMPS, and an anneal on PET-MAD-S 1.6, of which only 4 hot melts are used here, 6 runs (100 atoms): 869 to 1,574 s each on 4 vCPUs (AMD EPYC).", "r²SCAN+rVV10 dynamics in the DFT code, for one of a quench's four stages, 16 runs (100 atoms): 180 to 268 s each on one H100.", "r²SCAN+rVV10 relaxation, 4 runs (100 atoms): 74 to 189 s each on 8 vCPUs (AMD EPYC).", "r²SCAN optical spectrum and HSE06 levels in the DFT code, 4 runs (100 atoms): 141 to 160 s each on 16 vCPUs (AMD EPYC).", "r²SCAN+rVV10 elastic constants in the DFT code, with the ions' moves proposed by the learned potential PET-MAD-S 1.6, 4 runs (100 atoms): 175 to 257 s each on 16 vCPUs (AMD EPYC, Intel Xeon).", "r²SCAN response to a field in the DFT code, 4 runs (100 atoms): 21 to 22 s each on one H100.", "r²SCAN+rVV10 force constants in the DFT code, along moves proposed by the learned potential PET-MAD-S 1.6, 4 runs (100 atoms): 151 to 212 s each on 16 vCPUs (AMD EPYC)."]}